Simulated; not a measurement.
{"formula": "Na3PS4", "space_group": "P-42_1c", "property": "the optical frequencies, with the atoms that move in each", "method": {"name": "lattice dynamics at Γ, starting from the crystal as relaxed in HSE06", "program": "our DFT code", "run_in": "HSE06", "as_run": ["Our DFT code calculated the vibrations at Γ by perturbation theory in HSE06, for the relaxed crystal. The force constants come from a coarser k-mesh than usual, and are corrected by the change that r²SCAN shows between the two."], "in_general": "The harmonic frequencies at the zone centre of the primitive cell are calculated in the ground state's own method and magnetic order, for a metal or an insulator. They leave out the longitudinal shift, anharmonicity and the rest of the zone, so they can't show that a crystal is stable. Against 15 or more crystals' measurements, r²SCAN's and HSE06's highest frequency was typically 2 or 3% off, more if soft. Our DFT code gives the force constants, or VASP the forces on displaced atoms, from which our own scripts take them. The scripts impose the crystal's symmetry and the acoustic sum rule, and find the modes."}, "notes": ["Our DFT code calculated the vibrations at Γ by perturbation theory in HSE06, for the relaxed crystal. The force constants come from a coarser k-mesh than usual, and are corrected by the change that r²SCAN shows between the two."], "structure": {"cell": {"a": 6.974, "c": 7.118}, "sites": [["Na", "2a", 0, 0, 0], ["Na", "4d", 0, 0.5, 0.0851], ["P", "2b", 0, 0, 0.5], ["S", "8e", 0.1504, 0.189, 0.3356]], "relaxed_in": "HSE06", "starting_structure": "a measured one from the Crystallography Open Database"}, "values": {"lowest_optical_vibration_at_Γ_in_cm⁻¹": 24, "highest_vibration_at_Γ_without_the_longitudinal_shift_in_cm⁻¹": 576}, "notes_on_the_results": {"notes": ["Optical vibrations at Γ in cm⁻¹, each with the element that has the largest share of its kinetic energy: 24 (×2, 66% Na), 70 (92% Na), 70 (×2, 74% Na), 83 (83% Na), 92 (×2, 57% S), 93 (57% S), 114 (×2, 67% S), 117 (×2, 62% S), 125 (61% S), 134 (92% S), 145 (×2, 83% Na), 151 (89% Na), 152 (×2, 85% Na), 163 (60% Na), 164 (84% Na), 169 (82% Na), 190 (×2, 76% Na), 192 (×2, 76% Na), 207 (99% S), 209 (99% S), 224 (100% S), 225 (98% S), 270 (83% S), 271 (87% S), 280 (×2, 83% S), 283 (×2, 87% S), 419 (100% S), 421 (100% S), 544 (63% P), 546 (×2, 63% P), 574 (65% P), 576 (×2, 65% P). In a polar crystal these are the transverse frequencies.", "Each element's frequency in cm⁻¹, if one of its atoms moved in every primitive cell, all in step, with the other atoms held, as a root mean square over sites and directions: Na 139, P 462 and S 269. The root mean square of all the frequencies at Γ, with the three acoustic ones as zero, is 265 cm⁻¹."]}, "run_times": {"this_calculation": ["Our DFT code, HSE06 DFPT Γ-point phonons with their ground state (16 atoms, 3×3×3 k-mesh): 93 s on 32 vCPUs (AMD EPYC).", "Our DFT code, r²SCAN DFPT Γ-point phonons with their ground state, 2 runs (16 atoms): 23 s (3×3×3 k-mesh) and 44 s (48 k-points) on 16 vCPUs (Intel Xeon).", "Together these used 67 vCPU-minutes."]}}